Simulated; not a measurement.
{"formula": "Sr2ScMoO6", "space_group": "P-1", "property": "relaxed structure and formation energy", "method": {"name": "r²SCAN+U (U = 2.7 eV on Mo)", "program": "dft", "known_error": "On oxides and halides with a U in our tests, it missed measured formation enthalpies by 0.03 eV per atom and volumes by 1% on average. Its competing phases and elements may have used any of our builds. Put on one zero, their energies agreed within 0.13 meV per atom in nine of ten, but about one magnetic run in fifty ended in another state."}, "notes": ["A learned potential took the relaxation's first steps, and DFT finished it. No distortion of lower symmetry was looked for, except any that an order of spins or orbitals brings, so the crystal may be unstable against one.", "The hull is built from a list of measured and predicted phases of these elements, in the same method. Most of those were relaxed by a learned potential and then loosely by DFT, which in a few left the potential's cell as it was.", "The energies of the metals with a U, and of O₂, F₂ and Cl₂, each have a shift that is fitted to measured formation enthalpies.", "A label such as O1 counts that element's sites, in the structure's order.", "The formation energy is relative to fcc Sr (ferromagnetic in r²SCAN, unlike the real metal; the moments lower that metal by about 8 meV per Sr atom), hcp Sc (ferromagnetic in r²SCAN, unlike the real metal; the moments lower that metal by about 40 meV per Sc atom), Mo's fitted energy and O₂'s fitted energy.", "Its gap is called direct or indirect in the zone of the magnetic cell, which is twice as large as the crystal's primitive cell and folds its bands.", "The gap in r²SCAN+U may be too narrow, but a U on Mo or W can also open a gap in a crystal that is really a metal.", "r²SCAN+U can choose the wrong magnetic order, or give one to a crystal that really has none.", "A U can give moments to a compound with one d electron that really has none, as it does the metal SrVO₃, and VO₂, whose ions really pair.", "With a U, an order of the d orbitals can distort a crystal far more than it really does."], "caution": "Some of these results are doubtful; see the notes after them.", "structure": {"cell": {"a": 5.636, "b": 5.644, "c": 5.658, "alpha": 119.3, "beta": 118.97, "gamma": 91.26}, "sites": [["Sr", "2i", 0.2431, 0.7513, 0.4932], ["Sc", "1a", 0, 0, 0], ["Mo", "1e", 0.5, 0.5, 0], ["O", "2i", 0.2139, 0.7048, 0.9982], ["O", "2i", 0.2278, 0.2248, 0.509], ["O", "2i", 0.3254, 0.2499, 0.0494]], "relaxed_in": "r²SCAN+U (U = 2.7 eV on Mo)", "before_relaxation": {"source": "a calculated one from the Open Quantum Materials Database", "space_group": "Fm-3m", "cell": {"a": 8.046}, "sites": [["Sr", "8c", 0.25, 0.25, 0.25], ["Sc", "4a", 0, 0, 0], ["Mo", "4b", 0.5, 0.5, 0.5], ["O", "24e", 0.2564, 0, 0]]}}, "values": {"formation_energy_eV_per_atom": -3.115, "energy_above_hull_meV_per_atom": 0, "band_gap_eV": 0.92, "gap_is_direct": false, "least_direct_gap_eV": 0.96, "density_g_per_cm3": 5.3, "volume_Å3_per_atom": 12.91, "magnetic_order": "antiferromagnetic", "kind_of_order_is_decided_in_this_method": true, "net_moment_μB_per_formula_unit": 0.0, "dimensions_of_bonding": 3, "is_polar": false, "nearest_neighbours_Å": {"Mo–O": 1.91, "Sc–O": 2.08, "Sr–O": 2.56}, "neighbours": {"Sr": "11 O at 2.56 to 3.08 Å [1 more O at 3.18 Å]", "Sc": "6 O (4 at 2.08 and 2 at 2.11 Å) [ScO₆ octahedron]", "Mo": "6 O (2 at 1.91, 2 at 2.00 and 2 at 2.01 Å) [MoO₆ octahedron]", "O1": "1 Mo at 2.00 Å, 1 Sc at 2.08 Å (Mo–O–Sc 162°) and 4 Sr (2 at 2.60, 1 at 3.07 and 1 at 3.08 Å)", "O2": "1 Mo at 2.01 Å, 1 Sc at 2.08 Å (Mo–O–Sc 167°) and 4 Sr (2 at 2.63 to 2.65 and 2 at 2.99 to 3.02 Å)", "O3": "1 Mo at 1.91 Å, 1 Sc at 2.11 Å (Mo–O–Sc 159°) and 3 Sr (1 at 2.56, 1 at 2.81 and 1 at 2.96 Å)"}, "shortest_distances_of_other_pairs_Å": {"Sr–Sc": 3.44, "Sr–Mo": 3.45, "Sr–Sr": 3.94, "Sc–Mo": 3.94}, "lowest_mixture_of_other_formulas": [{"formula": "Sr3Sc2MoO9", "space_group": "C2/m", "share_of_atoms": 0.75, "formation_energy_eV_per_atom": -3.243, "structure_is_by_analogy": true}, {"formula": "SrMoO3", "space_group": "P-1", "share_of_atoms": 0.25, "formation_energy_eV_per_atom": -2.637, "structure_is_from": "the Materials Project"}], "energy_above_that_mixture_meV_per_atom": -24}, "notes_on_the_results": {"notes": ["The crystal's relaxation began in space group Fm-3m with 10 atoms in the primitive cell, and didn't keep that symmetry.", "Through its 11 O, Sr shares faces with 4 Sr, 3 Sc and 3 Mo, edges with 2 Sr, 1 Sc and 1 Mo, and corners with 10 Sr. Through its 6 O, Sc shares faces with 6 Sr, edges with 2 Sr, and corners with 6 Mo. Through its 6 O, Mo shares faces with 6 Sr, edges with 2 Sr, and corners with 6 Sc.", "Another structure of this formula, one from Alexandria in space group P2_1/c, lies 1 meV per atom below the crystal, which counts as a tie, and has nearly the same volume.", "Occupations of the d shells' natural orbitals, out of 1 for each spin, with U = 2.7 eV on Mo: Mo, majority 0.97, 0.41, 0.38, 0.34, 0.33 and minority 0.38, 0.37, 0.30, 0.29, 0.25.", "The electrons with a U may settle in several states, and this is the lowest that a search found in this cell. The orbitals with a U have less symmetry than the starting structure, and the atoms were free to follow."]}, "run_times": {"relaxation_and_ground_state": ["The learned potential PET-MAD, first guess at the structure, which DFT may not use (10 atoms): 9 s on 4 vCPUs (AMD EPYC).", "r²SCAN+U single point, 5 runs (10 atoms, 4×4×4 k-mesh, spin-polarised): 8 to 53 s each on 4 vCPUs (Intel Xeon), summing to 1.8 min.", "r²SCAN+U search for the lowest filling of the orbitals, 4 runs (spin-polarised, light settings): from 21 s (20 atoms, 12 k-points) to 2.2 min (10 atoms, 25 k-points) on 4 vCPUs (Intel Xeon), summing to 5.5 min.", "r²SCAN+U single point, 13 runs: from 8 s (10 atoms, 4×4×4 k-mesh, spin-polarised) to 23 s (20 atoms, 24 k-points, spin-polarised, light settings) on 4 vCPUs (Intel Xeon), summing to 3.5 min.", "r²SCAN+U single point, 8 runs (spin-polarised): from 9 s (20 atoms, 63 k-points, light settings) to 42 s (20 atoms, 192 k-points) on 16 vCPUs, summing to 2.0 min.", "r²SCAN+U relaxation (10 atoms, 5×5×5 k-mesh, spin-polarised, 6 steps): 18 s on 4 vCPUs (Intel Xeon).", "r²SCAN+U relaxation, 4 runs (spin-polarised): from 4 s (10 atoms, 5×5×5 k-mesh, 4 steps) to 76 s (20 atoms, 72 k-points, 9 steps) on 16 vCPUs, summing to 2.9 min.", "r²SCAN+U single point with band energies, 2 runs (20 atoms, 192 k-points, spin-polarised): 57 s (bands at 67 k-points) and 90 s (bands at 274 k-points) on 16 vCPUs (Intel Xeon).", "Together these used 2.7 vCPU-hours."]}}